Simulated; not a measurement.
{"formula": "La2MgTe4", "space_group": "I-42d", "property": "surface energy and band edges", "of": {"face": "(1 1 0)", "terminations": ["half a plane of Mg, with LaTe at 0.85 Å beneath it as cut", "half a plane of Mg, with LaTe at 0.86 Å beneath it as cut"]}, "method": {"name": "r²SCAN+rVV10 on a slab, with HSE06 for the band edges that are marked so", "program": "dft", "known_error": "In our tests on ten faces, ionisation energies were on average 0.4 eV off in HSE06 and 0.8 in r²SCAN, and up to 1.1 and 1.7 too low (MgO), and seven faces' affinities 0.3 and 0.4 eV off on average, and up to 0.9 and 1.2; the surface energy is untested."}, "notes": ["The cut leaves half of one plane on each side, and a face that ends in a whole plane can have very different values.", "The cut breaks 12.0 La–Te (3.15 to 3.51 Å) and 3.0 Mg–Te (2.95 Å) bonds per nm², besides 3.0 Mg–Te (3.65 Å) contacts, for the two new faces together.", "The slab's two sides differ, so its energy and stress are their means, and any pair of numbers is in the order of the terminations.", "The slab is bare and stoichiometric. A learned potential (PET-OMat) chose its cut and starting positions, from which r²SCAN+rVV10 relaxed it, with its middle held. A reconstruction may have been missed.", "The remaining notes are on the crystal's structure and ground state.", "The gap in r²SCAN+rVV10 is typically 20 to 30% too narrow, by our tests.", "With spin–orbit coupling a gap in r²SCAN+rVV10 is usually too narrow, so it needn't be nearer the real one than the gap without."], "caution": "Some of these results are doubtful; see the notes after them.", "structure": {"cell": {"a": 9.357, "c": 10.041}, "sites": [["Mg", "4a", 0, 0, 0], ["La", "8d", 0.379, 0.25, 0.125], ["Te", "16e", 0.0692, 0.1986, 0.3058]], "relaxed_in": "r²SCAN+rVV10", "starting_structure": "a guess, made by putting other elements into a known structure and scaling its cell", "slab": {"atoms": 84, "thickness_A": 19.8, "surface_cell": {"a": 8.31, "b": 16.45, "gamma": 103.5}}}, "values": {"mean_surface_energy_J_per_m2": 0.54, "ionisation_energy_eV": [4.64, 4.69], "electron_affinity_eV": [3.3, 3.36], "ionisation_energy_hse06_eV": [4.78, 4.83], "electron_affinity_hse06_eV": [3.2, 3.25], "mean_tensile_surface_stress_averaged_over_directions_N_per_m": -0.6, "outer_atoms_move_out_from_slab_middle_A": [{"Mg": -1.71}, {"Mg": -1.67}]}, "ground_state": {"method": "r²SCAN+rVV10", "program": "dft", "energy_above_hull_meV_per_atom": 87, "magnetic_order": "none"}, "notes_on_the_results": {"notes": ["Relaxing forms new Mg–Te bonds of 2.66 Å in place of severed ones.", "It moves Mg atoms by up to 2.2 Å, so the values are of a face that has rearranged, and may no longer end as it was cut.", "Relaxed in a learned potential, the crystal itself gains a little by distorting, which may have lowered this surface energy by up to 0.05 J/m².", "The values leave out spin–orbit coupling, which takes the crystal's gap from 1.34 to 1.08 eV, and can move both band edges."]}, "run_times": {"this_property": ["The learned potential PET-OMat, first guess at the structure, which DFT may not use (14 atoms): 8 s on 4 vCPUs (AMD EPYC).", "The learned potential PET-OMat, screening and relaxations of candidate slabs, 4 runs (at most 128 atoms): from 1.9 min (1 face) to 12 min (12 faces) on 16 vCPUs (AMD EPYC), summing to 19 min.", "r²SCAN+rVV10 single point, 35 runs: from 11 s (28 atoms, 24 k-points) to 7.0 min (84 atoms, 28 k-points, cell with vacuum) on 16 vCPUs, summing to 67 min.", "r²SCAN+rVV10 single point, 4 runs (14 atoms): from 19 s (42 k-points) to 39 s (45 k-points) on 4 vCPUs, summing to 2.0 min.", "r²SCAN+rVV10 relaxation in a fixed cell, 9 runs (cell with vacuum): from 22 s (28 atoms, 4 k-points, 5 steps) to 8.5 min (112 atoms, 6 k-points, 10 steps) on 16 vCPUs, summing to 19 min.", "r²SCAN+rVV10 single point with band energies, 4 runs (cell with vacuum): from 92 s (42 atoms, 9 k-points, bands at 20 k-points) to 6.1 min (84 atoms, 6 k-points, bands at 17 k-points) on 16 vCPUs (AMD EPYC), summing to 18 min.", "r²SCAN+rVV10 single point with band energies, 2 runs (14 atoms, bands at 1 k-point): 6 s (16 k-points) and 20 s (32 k-points) on 4 vCPUs.", "HSE06 single point with band energies (14 atoms, 32 k-points, bands at 1 k-point): 34 s on 16 vCPUs (AMD EPYC).", "HSE06 single point, 2 runs (56 atoms, 2 k-points, cell with vacuum): 78 s to 3.9 min each on 16 vCPUs.", "Together these used 34 vCPU-hours.", "These runs were for 10 cuts of its faces together."]}}